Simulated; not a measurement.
{"series": "β-Hydride elimination from Et in MMe3Et, in the gas", "what_changes": "the central atom, M", "about": "These values are gathered from the members' own records, and the series may have further members that aren't given here. A pair of members is compared in the methods that have both. The methods disagree on it if two put it in opposite orders, each by more than any stated margin, and it's otherwise too close to tell if one is within that margin. Signs are counted likewise. A percentage is null where the mean size is within the margin. Agreement between methods doesn't show that they're right.", "quantities": [{"quantity": "the reaction's enthalpy at 298 K, in kJ/mol", "methods_and_checks": ["Single points, in Gaussian bases, on PBE0-D3(BJ) structures, with shared vibrational and spin–orbit terms. CCSD(T) is in a triple-zeta basis, with MP2's correction to quadruple zeta. A member may never have been made. The check that follows covers only the members that are marked as within it. On 16 measured enthalpies of reductive elimination (of H2, CH4, SiH4 or a halogen, mostly from groups 13 and 14), ωB97M-V is off by a mean of 11 kJ/mol (3.7%), and passes the marks that were set beforehand."], "members": [{"member": "SiMe3Et", "ωB97M-V": 129.5, "PBE0-D3(BJ)": 142.0, "r²SCAN-D4": 133.3, "ωB97M(2)": 128.9, "CCSD(T)": 123.8}, {"member": "GeMe3Et", "ωB97M-V": 116.2, "PBE0-D3(BJ)": 128.8, "r²SCAN-D4": 119.8, "ωB97M(2)": 118.0, "CCSD(T)": 114.4}, {"member": "SnMe3Et", "ωB97M-V": 106.1, "PBE0-D3(BJ)": 119.0, "r²SCAN-D4": 110.1, "ωB97M(2)": 108.5, "CCSD(T)": 105.6}], "agreement": {"margin": 4.0, "all methods": {"on_each_member's_sign": {"agree": 3, "disagree": 0}, "on_each_pair's_order": {"agree": 3, "disagree": 0}}, "PBE0-D3(BJ) against ωB97M-V": {"on_each_member's_sign": {"agree": 3, "disagree": 0}, "on_each_pair's_order": {"agree": 3, "disagree": 0}, "mean_difference": 12.7, "mean_absolute_difference_as_percent_of_the_mean_size": 10.8, "mean_absolute_difference_in_changes_between_members_as_percent_of_their_mean_size": 1.7}, "r²SCAN-D4 against ωB97M-V": {"on_each_member's_sign": {"agree": 3, "disagree": 0}, "on_each_pair's_order": {"agree": 3, "disagree": 0}, "mean_difference": 3.8, "mean_absolute_difference_as_percent_of_the_mean_size": 3.2, "mean_absolute_difference_in_changes_between_members_as_percent_of_their_mean_size": 1.7}, "ωB97M(2) against ωB97M-V": {"on_each_member's_sign": {"agree": 3, "disagree": 0}, "on_each_pair's_order": {"agree": 3, "disagree": 0}, "mean_difference": 1.2, "mean_absolute_difference_as_percent_of_the_mean_size": 1.4, "mean_absolute_difference_in_changes_between_members_as_percent_of_their_mean_size": 12.8}, "CCSD(T) against ωB97M-V": {"on_each_member's_sign": {"agree": 3, "disagree": 0}, "on_each_pair's_order": {"agree": 3, "disagree": 0}, "mean_difference": -2.67, "mean_absolute_difference_as_percent_of_the_mean_size": 2.3, "mean_absolute_difference_in_changes_between_members_as_percent_of_their_mean_size": 22.2}}}, {"quantity": "the saddle point's enthalpy over the separate reactants at 298 K, in kJ/mol", "methods_and_checks": ["Single points, in Gaussian bases, on PBE0-D3(BJ) structures, with shared vibrational and spin–orbit terms. CCSD(T) is in a triple-zeta basis, with MP2's correction to quadruple zeta. A member may never have been made. The check that follows covers only the members that are marked as within it. A check on 9 measured activation energies (of β-hydride elimination from alkyls of B, Al and Ga, and of the decay of SiH4, Si2H6 and GeH4) missed its marks, as only 5 gave a saddle in PBE0. With ωB97M-V added for such saddles, 9 of the same cases give one, and ωB97M-V is off by a mean of 10 kJ/mol (6.3%), and most on Si2H6, whose saddle lies under its products. Its changes between like molecules are 83% off, and too few are clear for a verdict."], "members": [{"member": "SiMe3Et", "ωB97M-V": 377.9, "PBE0-D3(BJ)": 370.1, "r²SCAN-D4": 360.6, "ωB97M(2)": 384.2, "CCSD(T)": 380.8}, {"member": "GeMe3Et", "ωB97M-V": 395.4, "PBE0-D3(BJ)": 385.4, "r²SCAN-D4": 374.5, "ωB97M(2)": 402.5, "CCSD(T)": 400.0}, {"member": "SnMe3Et", "ωB97M-V": 330.6, "PBE0-D3(BJ)": 322.4, "r²SCAN-D4": 306.7, "ωB97M(2)": 336.3, "CCSD(T)": 333.1}], "agreement": {"margin": 4.0, "all methods": {"on_each_member's_sign": {"agree": 3, "disagree": 0}, "on_each_pair's_order": {"agree": 3, "disagree": 0}}, "PBE0-D3(BJ) against ωB97M-V": {"on_each_member's_sign": {"agree": 3, "disagree": 0}, "on_each_pair's_order": {"agree": 3, "disagree": 0}, "mean_difference": -8.67, "mean_absolute_difference_as_percent_of_the_mean_size": 2.4, "mean_absolute_difference_in_changes_between_members_as_percent_of_their_mean_size": 3.4}, "r²SCAN-D4 against ωB97M-V": {"on_each_member's_sign": {"agree": 3, "disagree": 0}, "on_each_pair's_order": {"agree": 3, "disagree": 0}, "mean_difference": -20.7, "mean_absolute_difference_as_percent_of_the_mean_size": 5.6, "mean_absolute_difference_in_changes_between_members_as_percent_of_their_mean_size": 10.2}, "ωB97M(2) against ωB97M-V": {"on_each_member's_sign": {"agree": 3, "disagree": 0}, "on_each_pair's_order": {"agree": 3, "disagree": 0}, "mean_difference": 6.37, "mean_absolute_difference_as_percent_of_the_mean_size": 1.7, "mean_absolute_difference_in_changes_between_members_as_percent_of_their_mean_size": 2.2}, "CCSD(T) against ωB97M-V": {"on_each_member's_sign": {"agree": 3, "disagree": 0}, "on_each_pair's_order": {"agree": 3, "disagree": 0}, "mean_difference": 3.33, "mean_absolute_difference_as_percent_of_the_mean_size": 0.9, "mean_absolute_difference_in_changes_between_members_as_percent_of_their_mean_size": 3.2}}}]}